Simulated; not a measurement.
{"step": "SiH3CH3* → CH3* + SiH3*", "face": "tetragonal MoSi₂(110)", "about": "Part of a network of reactions for the thermal atomic layer deposition of MoSi2 on itself. The slab was cut from the crystal at rev-vdW-DF2's lattice (a = 3.215, c = 7.867 Å), and is 6.8 Å thick, with its lowest 50% of atoms held and Mo and Si outermost. In rev-vdW-DF2 its surface energy is 8% above that of the lowest face that was tried, (112), at chemical potentials midway between those of the film's equilibria with its two neighbouring solids. In rev-vdW-DF2's tests of this slab with Cl, CO and an adatom, a finer k-mesh than the energies' moved an energy of adsorption by up to 0.005 eV (0.2%), a wider cell (where the site was the same) by 0.007 eV (0.3%), and more held layers by 0.04 eV (2.1%), where the percentages are of those energies' mean size. The film is taken to be this form of the crystal, though it may grow in another, or be amorphous.", "method": "Plane-wave PAW DFT in our DFT code. rev-vdW-DF2 made the structures and vibrations, from starts that learned potentials proposed, and r²SCAN+rVV10, optB88-vdW and RPBE are single points on those structures. optB88-vdW is close kin to rev-vdW-DF2, so their agreement shows little, and RPBE has no dispersion, so it binds large fragments too weakly. A star marks what is adsorbed. Each fragment is alone in its cell on a clean face, where a film that grows is crowded and rough. Energies are electronic, with no zero-point energy unless they say so. The slab is Mo28Si56, with its lowest 42 atoms held, in a cell of 1.25 nm² by 25 Å, with a dipole correction. Its k-mesh is 2×2 shifted for structures and 3×3 for energies, which are extrapolated from a Gaussian smearing of 0.2 eV. Each energy had a search for lower electronic states. rev-vdW-DF2's also tested for a magnet, and the other methods have spin only where it found one. Wavenumbers are with the slab held still, so by the reduced mass the stretch of a bond to one of its atoms is too low, by up to about half where that atom is much the lighter. Reactants and products are each at their lowest found, and apart, from runs that aren't among those timed here. For a metal complex that any cycle doses, a whole silane, H2, O2, O3 and N2O, that is only among the forms in which it lands from the gas. Free molecules and solids were relaxed in rev-vdW-DF2 too, in cells and meshes of their own, and each method has one cutoff for them and the slab. Atoms count as bonded within 1.22 times the sum of their covalent radii plus 0.1 Å, and hollows of different stacking aren't told apart.", "search": "The learned potential PET-MAD began 18 scans and 40 guesses with the bonds half made, and refined the lowest, which it also tried at 24 other places. Another learned potential climbed from 32 copies of the lowest tops. DFT tried 3 of the lowest paths, and a lower one may exist. Moves between sites and conformers are taken to be faster than the step. One calculator jumped between all these structures, which is the likely cause of any warning on its trajectory's energy.", "known_errors": ["Against 15 barriers of small molecules on Ru, Rh, Ir and NiAl, derived from measurements (three are those of functionals that match molecular beams, one of them RPBE), the mean absolute error was 0.41 eV (46% of the mean size) in rev-vdW-DF2, 0.50 (55%) in r²SCAN+rVV10, 0.35 (39%) in optB88-vdW and 0.16 (18%) in RPBE. On average rev-vdW-DF2 put the 7 from the gas 0.56 eV (77%) too low, the 5 splittings on the surface 0.29 eV (31%) too low and the 3 recombinations 0.28 eV (22%) too high. In rev-vdW-DF2, 29 differences between them of over 0.2 eV (0.87 on average) were 58% off, and 86% had the right sign. So rev-vdW-DF2 missed our pass mark (0.2 eV and 25%, with differences under 50% off and 85% right in sign). RPBE met it. Trends between faces are barely tested. No measured case had a halogen, a precursor or a large ligand, or was on Mo or a silicide.", "A random 162 steps were searched again on PET-MAD alone, about three times as hard and from another seed. In rev-vdW-DF2 its top was over 0.1 eV lower (about 14% of a typical barrier) in 24, and that much higher in 11. Only 10 of the lower ones were converged saddles that lead to the products, and those were at most 0.5 eV lower.", "As a test of the program alone, VASP made r²SCAN+rVV10 single points on the same structures for 1099 steps of smaller fragments without spin. Its barriers differed from our DFT code's by a mean 0.004 eV (0.6% of their mean size), and by at most 0.03."], "outcome": "The top is a saddle that was converged on DFT's forces, with a negative curvature along its mode. DFT relaxations from its two sides gave the structures before and after it. Those could stop at 0.05 eV/Å, so either may be a shelf and no true minimum.", "top_above_the_reactants_eV": {"rev-vdW-DF2": 1.11, "r²SCAN+rVV10": 1.2, "optB88-vdW": 1.12, "RPBE": 1.21, "range": "0.10 eV, 9% of their mean size (0.09 eV without RPBE)"}, "top_above_the_free_molecule_eV": {"rev-vdW-DF2": -0.26, "r²SCAN+rVV10": -0.27, "optB88-vdW": -0.1, "RPBE": 0.67, "range": "0.94 eV, 289% of their mean size (0.17 eV without RPBE)", "signs": "differ, but only by RPBE's"}, "reaction_energy_eV": {"rev-vdW-DF2": 0.5, "r²SCAN+rVV10": 0.61, "optB88-vdW": 0.45, "RPBE": 0.59, "range": "0.16 eV, 30% of their mean size (0.16 eV without RPBE)", "signs": "agree"}, "rates": {"about": "By transition-state theory, at kT/h over the highest in free energy of the top and the two sides, with no tunnelling, diffusion or count of equivalent paths. Where two fragments meet, a constant is per site, and is to be multiplied by both coverages. The adsorbate's atoms vibrate harmonically on a rigid slab, with imaginary modes and those under 50 cm⁻¹ raised to that, which understates the entropy of what is loosely bound.", "°C": [200, 300, 400], "forward": {"rev-vdW-DF2_zero_point_change_to_the_top_eV": 0.02, "rev-vdW-DF2_prefactor_over_the_top_at_300_°C_per_s": "8.2e+11", "log10_rate_constant_per_s": {"rev-vdW-DF2": [-0.1, 2.0, 3.5], "r²SCAN+rVV10": [-1.1, 1.2, 2.8], "optB88-vdW": [-0.2, 1.9, 3.4], "RPBE": [-1.1, 1.2, 2.7], "range": [1.0, 0.8, 0.8], "range_without_RPBE": [1.0, 0.8, 0.7]}}, "backward": {"rev-vdW-DF2_zero_point_change_to_the_top_eV": -0.01, "rev-vdW-DF2_prefactor_over_the_top_at_300_°C_per_s": "4.9e+12", "log10_rate_constant_per_s": {"rev-vdW-DF2": [6.3, 7.5, 8.2], "r²SCAN+rVV10": [6.5, 7.6, 8.4], "optB88-vdW": [5.7, 6.9, 7.8], "RPBE": [6.2, 7.4, 8.2], "range": [0.8, 0.7, 0.6], "range_without_RPBE": [0.8, 0.7, 0.6]}}, "from_the_gas": {"about": "Of an ideal gas that is trapped at every collision, and then either leaves or takes this step, on 15 sites a nm².", "collisions_per_site_and_s_at_10_Pa": [12000.0, 11000.0, 10000.0], "log10_chance_per_collision": {"rev-vdW-DF2": [-1.5, -2.0, -2.3], "r²SCAN+rVV10": [-1.4, -1.8, -2.1], "optB88-vdW": [-3.2, -3.4, -3.4], "RPBE": [-11.4, -10.1, -9.2], "range": [10.0, 8.3, 7.1], "range_without_RPBE": [1.8, 1.6, 1.3]}}}, "in_rev-vdW-DF2": {"apart": {"SiH3CH3*": "Si to 2 Mo and 2 Si; H to 1 Mo (×2)", "CH3*": "C to 1 Mo and 1 Si; H to 1 Mo", "SiH3*": "Si to 1 Mo and 1 Si; H to 1 Mo"}, "along_the_path": {"before": {"eV_against_the_top_on_the_structures_mesh": -0.63, "parting_C1–Si5_Å": 1.91, "bonded": "Si to 1 Mo; H to 1 Mo"}, "top": {"eV_against_the_top_on_the_structures_mesh": 0.0, "parting_C1–Si5_Å": 2.3, "bonded": "C to 1 Mo and 1 Si; H to 1 Mo (×2); Si to 1 Mo and 1 Si"}, "after": {"eV_against_the_top_on_the_structures_mesh": -0.27, "parting_C1–Si5_Å": 3.12, "bonded": "C to 1 Mo and 1 Si; H to 1 Mo (×2); Si to 1 Mo and 1 Si"}}, "at_the_top": {"bonds_to_the_slab_Å": {"C1–Si(s)": [2.3], "C1–Mo(s)": [2.63], "H2–Mo(s)": [2.0], "Si5–Mo(s)": [2.49], "Si5–Si(s)": [2.54], "H8–Mo(s)": [1.81]}, "own_bonds_Å": {"C1–H2": 1.16, "C1–H3": 1.11, "C1–H4": 1.1, "C1–Si5": 2.3, "Si5–H6": 1.5, "Si5–H7": 1.5, "Si5–H8": 1.75}, "bader_charge_e": -0.52, "bader_charges_e": {"C1": -0.56, "H2": -0.05, "H3": 0.05, "H4": 0.03, "Si5": 1.78, "H6": -0.65, "H7": -0.65, "H8": -0.47}, "work_function_eV": {"clean": 4.45, "with_it": 4.32}, "d_band_centre_of_the_bonded_atoms_when_clean_eV": -0.11, "largest_move_of_a_slab_atom_Å": 0.23, "wavenumbers_cm-1": "170i 113 146 170 293 315 332 460 471 636 700 793 824 912 999 1227 1312 1457 1546 2083 2120 2289 2903 3009", "structure_Å": "C1 0.00 0.00 2.17; H2 1.08 -0.34 1.90; H3 0.28 0.57 3.08; H4 -0.51 -0.92 2.50; Si5 -1.40 1.83 2.19; H6 -2.33 1.16 3.15; H7 -0.41 2.61 3.00; H8 -2.44 3.15 1.69; Si(s) -1.17 0.26 0.21; Mo(s) 1.35 -0.15 -0.08; Mo(s) -2.02 2.77 -0.03"}}, "run_times": ["a search for a fragment's poses with the learned potential PET-MAD (92 atoms): 322 s on 16 vCPUs (Intel Xeon).", "a search for a step's saddles with the learned potential PET-MAD (92 atoms): 1,057 s on 16 vCPUs (AMD EPYC).", "rev-vdW-DF2 search for a saddle and its ends in our DFT code, with the learned potential PET-MAD choosing the steps (92 atoms): 1,345 s on 16 vCPUs (Intel Xeon).", "rev-vdW-DF2 relaxation of a slab in our DFT code (84 atoms): 23 s on 16 vCPUs (AMD EPYC).", "rev-vdW-DF2 single point on a slab in our DFT code, with a search for lower electronic states, 3 runs (84 to 92 atoms): 23 to 961 s each on 16 vCPUs (AMD EPYC, Intel Xeon).", "r²SCAN+rVV10 single point on a slab in our DFT code, with a search for lower electronic states, 2 runs (84 to 92 atoms): 89 to 130 s each on 16 vCPUs (AMD EPYC).", "optB88-vdW single point on a slab in our DFT code, with a search for lower electronic states, 2 runs (84 to 92 atoms): 34 to 237 s each on 16 vCPUs (AMD EPYC, Intel Xeon).", "RPBE single point on a slab in our DFT code, with a search for lower electronic states, 2 runs (84 to 92 atoms): 28 to 37 s each on 16 vCPUs (AMD EPYC).", "searches for saddles and their ends with a learned potential, and not DFT (92 atoms): 23 s on one shared H100.", "rev-vdW-DF2 force constants of an adsorbate by finite differences in our DFT code, 2 runs (92 atoms): 256 to 411 s each on 16 vCPUs (AMD EPYC, Intel Xeon)."]}